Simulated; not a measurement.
{"formula": "Cs2IrTe3O12", "space_group": "C2/m", "property": "lattice thermal conductivity", "of": {"temperature_K": 600}, "method": {"name": "the phonons' Boltzmann equation with three-phonon, four-phonon and isotope scattering but none by electrons or spins, and wave-like tunnelling between branches, on forces from r²SCAN", "program": "The DFT code, phono3py 4.13 and FourPhonon 1.3, with our own scripts for the force constants", "known_error": "In our test of r²SCAN near 300 K on 7 crystals with such strongly damped phonons, it was typically a factor of 1.4 from the measured value, and mostly too low. None of those was a metal or a magnet, or held hydrogen."}, "notes": ["The crystal is taken as perfectly ordered, and any mixing of its elements on one kind of site, as in a solid solution, would usually lower the conductivity, and greatly if their masses differ widely.", "The conductivity is a mean over directions, for the perfect lattice as it is at 0 K, whether or not that survives to this temperature.", "The force constants were fitted to the forces in 40 randomly displaced supercells, without the long-range forces of Born charges, for which the crystal's gap in r²SCAN is too narrow.", "The forces are those of the ferromagnetic state that was calculated, at 0 K. Heat that the spins carry is left out, and so is their scattering of phonons. That scattering would lower the lattice's part, above all where the spins are disordered. In our test at 300 K, MnF₂, MnO and MnTe, and NiO and Fe₂O₃ with a U, came out at 0.7 to 1.4 times their measured conductivities, but Cr₂O₃ at 3.4 times.", "The strongest bonds set the cubic forces' share, which says little of a loosely held atom.", "The carriers' medians are weighted by the heat that each mode carries, and that of the free path needn't be the product of the other two. These medians follow whichever modes still carry the heat, so more scattering can raise them.", "Branches are counted from the lowest at each wavevector.", "The phonons' mesh has 490 wavevectors, and a listed mode's share of the heat is that of all its equivalent wavevectors together. The modes nearest Γ also stand for the longer waves that the mesh misses, so their shares, and those of the lowest frequencies, depend on the mesh. The four-phonon rates are sampled at random, so the lifetime and share of a mode that is scattered mostly that way can be far off.", "Tunnelling between branches is in the conductivity, and is left out of the shares of the heat and of the medians.", "As calculated, the crystal has no gap, or one of under 0.1 eV. Heat that electrons carry, which is most of a good metal's, is left out, and so is their scattering of phonons.", "An element's sites are numbered in the order in which the structure lists them.", "The heat capacity and the diffusivity too are the vibrations' alone.", "Wavevectors q are in the reciprocal axes of the conventional cell.", "The values leave out spin–orbit coupling.", "The remaining notes are on the crystal's structure and ground state.", "The ground state's two gaps alone don't show whether spin–orbit coupling has inverted the bands.", "The magnetic orders were compared without spin–orbit coupling, which is strong on Ir, and can change which is lowest.", "r²SCAN can choose the wrong magnetic order, or give one to a crystal that really has none."], "caution": "Some of these results are doubtful; see the notes after them.", "structure": {"cell": {"a": 12.272, "b": 7.302, "c": 7.139, "beta": 124.12}, "sites": [["Cs", "4i", 0.3782, 0, 0.6303], ["Ir", "2a", 0, 0, 0], ["Te", "2c", 0, 0, 0.5], ["Te", "4e", 0.25, 0.25, 0], ["O", "4i", 0.075, 0, 0.3253], ["O", "4i", 0.3154, 0, 0.079], ["O", "8j", 0.1195, 0.2108, 0.0588], ["O", "8j", 0.1271, 0.1921, 0.6789]], "relaxed_in": "r²SCAN", "starting_structure": "a guess, made by putting other elements into another crystal's structure, and relaxing or resizing it with learned potentials"}, "values": {"conductivity_W_per_m_K": 1.8, "conductivity_by_axis_W_per_m_K": {"a": 1.7, "b": 2.0, "c": 1.8}, "isotopically_pure_conductivity_W_per_m_K": 1.8, "conductivity_in_100_nm_grains_W_per_m_K": 1.5, "conductivity_by_axis_within_one_100_nm_grain_W_per_m_K": {"a": 1.4, "b": 1.6, "c": 1.5}, "frequency_below_which_heat_is_carried_in_100_nm_grains_cm-1": {"50%": 80, "90%": 301}, "percent_of_heat_by_the_lowest_three_branches_in_100_nm_grains": 45, "lattice_thermal_diffusivity_mm2_per_s": 0.7, "isochoric_heat_capacity_MJ_per_m3_K": 2.61, "heat_carriers": {"median_free_path_nm": 14, "median_speed_km_per_s": 2.8, "median_lifetime_ps": 5.9, "percent_of_heat_capacity_that_carries_half_the_heat": 0.47}, "frequency_below_which_heat_is_carried_cm-1": {"50%": 47, "90%": 253}, "percent_of_heat_by_frequency_cm-1": {"0 to 50": 52, "50 to 100": 19, "100 to 150": 13, "150 to 200": 4, "200 to 250": 3, "250 to 300": 2, "300 to 350": 2, "350 to 400": 0, "400 to 450": 1, "over 450": 4}, "percent_of_heat_by_branch": {"1": 22, "2": 23, "3": 12, "4": 0, "5": 0, "6": 0, "7 to 54": 42}, "modes_that_carry_the_most_heat": [{"branch": 1, "at": "q = (0, 1/7, 0)", "equivalent_wavevectors": 2, "frequency_cm-1": 23, "speed_km_per_s": 3.4, "lifetime_ps": 44, "percent_of_heat": 4.4}, {"branch": 3, "at": "q = (1/5, 0, −1/7)", "equivalent_wavevectors": 2, "frequency_cm-1": 39, "speed_km_per_s": 5.0, "lifetime_ps": 18, "percent_of_heat": 4.1}, {"branch": 2, "at": "q = (1/5, 1/7, 0)", "equivalent_wavevectors": 4, "frequency_cm-1": 32, "speed_km_per_s": 3.0, "lifetime_ps": 24, "percent_of_heat": 3.3}, {"branch": 2, "at": "q = (1/5, 0, 0)", "equivalent_wavevectors": 2, "frequency_cm-1": 23, "speed_km_per_s": 3.3, "lifetime_ps": 36, "percent_of_heat": 3.2}, {"branch": 1, "at": "q = (1/5, 0, −1/7)", "equivalent_wavevectors": 2, "frequency_cm-1": 24, "speed_km_per_s": 3.2, "lifetime_ps": 30, "percent_of_heat": 2.8}, {"branch": 2, "at": "q = (1/5, 0, −1/7)", "equivalent_wavevectors": 2, "frequency_cm-1": 24, "speed_km_per_s": 3.2, "lifetime_ps": 30, "percent_of_heat": 2.7}, {"branch": 1, "at": "q = (1/5, 1/7, 0)", "equivalent_wavevectors": 4, "frequency_cm-1": 30, "speed_km_per_s": 3.0, "lifetime_ps": 20, "percent_of_heat": 2.7}, {"branch": 3, "at": "q = (0, 0, 1/7)", "equivalent_wavevectors": 2, "frequency_cm-1": 46, "speed_km_per_s": 4.4, "lifetime_ps": 14, "percent_of_heat": 2.4}], "heat_capacity_weighted_anharmonic_linewidth_percent_of_frequency": 5.3, "cubic_forces_at_classical_thermal_displacements_percent_of_harmonic": 21, "four_phonon_percent_of_heat_carrying_phonons_scattering": 24, "tunnelling_percent_of_conductivity": 27}, "ground_state": {"method": "r²SCAN", "program": "dft", "energy_above_hull_meV_per_atom": 0, "magnetic_order": "ferromagnetic"}, "notes_on_the_results": {"notes": ["The conductivity would be 34% higher without four-phonon scattering, and unchanged in the relaxation-time approximation.", "Our own correction for the longest sound waves, which phono3py's mesh samples poorly, gives 12% of the conductivity.", "The grains' walls are taken to scatter every phonon. The conductivity in grains includes 0.49 W/(m K) of tunnelling, which was calculated again with the walls' scattering added to the modes' widths. The values by axis within one grain include tunnelling.", "Tunnelling isn't calculated again for the mean values without four-phonon scattering and with one isotope of each element, but is held at 0.49 W/(m K).", "By the fitted force constants, the lowest optical mode at Γ is 65 cm⁻¹, moving the atoms mostly along b, with 99% of its kinetic energy on Cs; and the lowest mode of the waves that double the cell, at the zone-boundary point q = (1, 0, 0), is 30 cm⁻¹, with 50% of its kinetic energy on O (21% on O3 and 18% on O4), 19% on Ir, 17% on Te (17% on Te1) and 14% on Cs. Under 40 cm⁻¹ the fit can be off by tens of cm⁻¹, and can hide a weak instability. A mode can be low because its atoms are heavy, so these shares needn't show which atom is held most loosely.", "At 600 K its phonons are strongly damped. Heat then also shifts their frequencies, which is left out, and can change the value by a third or more.", "A separate calculation of its harmonic spectrum, by frozen waves, found no imaginary mode at its own wavevectors.", "The remaining notes are on the crystal's structure and ground state.", "The crystal's relaxation began in space group R-3m with 18 atoms in the primitive cell, and didn't keep that symmetry.", "Without a U, the gap in r²SCAN of a compound with moments on an open d shell can be several times too narrow."]}, "run_times": {"this_property": ["Drawing of randomly displaced supercells: 4 s on 4 vCPUs (AMD EPYC).", "r²SCAN single point, 44 runs (spin-polarised): from 2.1 min (144 atoms, 16 k-points) to 20 min (180 atoms, 16 k-points) on 16 vCPUs, summing to 5.5 h.", "phono3py and FourPhonon, phonon Boltzmann transport with three-phonon scattering and randomly sampled four-phonon processes, after a fit of force constants to given forces (18 atoms, 490 three-phonon q-points): 6.3 min on 16 vCPUs (Intel Xeon).", "Together these used 89 vCPU-hours."]}}